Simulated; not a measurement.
{"formula": "YIrAs", "space_group": "P-62m", "property": "relaxed structure and formation energy", "method": {"name": "r²SCAN", "program": "our DFT code", "known_error": "On compounds other than oxides and halides in our tests, it missed measured formation enthalpies by 0.06 eV per atom and volumes by 1.6% on average. Its competing phases and elements may have used any of our builds. Put on one zero, their energies agreed within 0.13 meV per atom in nine of ten, but about one magnetic run in fifty ended in another state."}, "notes": ["A learned potential took the relaxation's first steps, and DFT finished it. No distortion of lower symmetry was looked for, except any that an order of spins or orbitals brings, so the crystal may be unstable against one.", "The values with spin–orbit coupling rest on a further run, with no atom moved. All the others leave it out. In our tests on six compounds, our DFT code and VASP differed by 0.01 eV per atom on average in the coupling's effect on the formation energy.", "The hull is built from a list of measured and predicted phases of these elements, in the same method. Most of those were relaxed by a learned potential and then loosely by DFT, which in a few left the potential's cell as it was.", "In our tests the cohesive energies of 22 transition metals missed by 0.4 eV per atom on average, and a compound carries its elements' errors in proportion.", "The states at the Fermi level are averaged over about 0.1 eV.", "A label such as As1 counts that element's sites, in the structure's order.", "The formation energy is relative to hcp Y (ferromagnetic in r²SCAN, unlike the real metal; the moments lower that metal by about 40 meV per Y atom), fcc Ir and black As (not its usual form)."], "values": {"formation_energy_eV_per_atom": -1.09, "energy_above_hull_meV_per_atom": 120, "cohesive_energy_eV_per_atom": 5.8, "band_gap_eV": 0.0, "states_at_fermi_level_per_eV_per_atom": 0.38, "unenhanced_sommerfeld_coefficient_mJ_per_K2_per_mol_of_atoms": 0.89, "density_g_per_cm3": 10.8, "volume_Å3_per_atom": 18.25, "magnetic_order": "none", "formation_energy_with_spin_orbit_eV_per_atom": -1.076, "band_gap_with_spin_orbit_eV": 0.0, "states_at_fermi_level_with_spin_orbit_per_eV_per_atom": 0.37, "dimensions_of_bonding": 3, "is_polar": false, "nearest_neighbours_Å": {"Ir–As": 2.61, "Y–As": 2.83}, "neighbours": {"Y": "5 As (1 at 2.83 and 4 at 2.91 Å), 6 Ir (2 at 3.10 and 4 at 3.23 Å) and 4 Y at 3.48 Å [1 more As at 3.89 Å]", "Ir": "4 As (2 at 2.61 and 2 at 2.65 Å), 2 Ir at 2.79 Å and 6 Y (2 at 3.10 and 4 at 3.23 Å) [IrAs₄ tetrahedron, angles 96 to 114°]", "As1": "6 Ir at 2.65 Å and 3 Y at 2.83 Å", "As2": "3 Ir at 2.61 Å and 6 Y at 2.91 Å [AsIr₃Y₆ tricapped trigonal prism]"}, "lowest_mixture_of_other_formulas": [{"formula": "YAs", "space_group": "Fm-3m", "share_of_atoms": 0.667, "formation_energy_eV_per_atom": -1.816, "structure_is_from": "the Materials Project"}, {"formula": "Ir", "share_of_atoms": 0.333}], "energy_above_that_mixture_meV_per_atom": 120}, "structure": {"cell": {"a": 6.719, "c": 4.201}, "sites": [["Y", "3f", 0.4206, 0, 0], ["Ir", "3g", 0.76, 0, 0.5], ["As", "1a", 0, 0, 0], ["As", "2d", "1/3", "2/3", 0.5]], "relaxed_in": "r²SCAN", "before_relaxation": {"source": "a calculated one from the Alexandria database", "space_group": "P-62m", "cell": {"a": 6.767, "c": 4.217}, "sites": [["Y", "3f", 0.4213, 0, 0], ["Ir", "3g", 0.76, 0, 0.5], ["As", "1a", 0, 0, 0], ["As", "2d", "1/3", "2/3", 0.5]]}}, "notes_on_the_results": {"notes": ["Through its 5 As, Y shares edges with 6 Y and 6 Ir, and corners with 10 Y (Y–As–Y 120 to 140°) and 6 Ir. Through its 4 As, Ir shares edges with 6 Y and 2 Ir, and corners with 6 Y and 10 Ir (Ir–As–Ir 105 to 145°).", "Another structure of this formula, one built by analogy with a form of LaIrAs, in space group I4_1md, lies 23 meV per atom below the crystal. That structure has a formation energy of −1.114 eV per atom and 20.1 Å³ per atom, and is listed with 6 atoms in its primitive cell. On its own mesh of k-points, that structure's gap is zero in r²SCAN.", "No lower state came from starting with parallel or opposed spins."]}, "run_times": {"relaxation_and_ground_state": ["The learned potential PET-MAD, first guess at the structure, which DFT may not use (9 atoms): 10 s on 4 vCPUs (AMD EPYC).", "Our DFT code, r²SCAN single point, 11 runs: from 8 s (9 atoms, 243 k-points, light settings) to 35 s (18 atoms, 135 k-points, spin-polarised, light settings) on 4 vCPUs (AMD EPYC), summing to 3.2 min.", "Our DFT code, r²SCAN single point, 3 runs (18 atoms, spin-polarised, light settings): from 24 s to 25 s (both of those: 180 k-points) on 16 vCPUs (AMD EPYC), summing to 74 s.", "Our DFT code, r²SCAN relaxation (9 atoms, 324 k-points, 6 steps): 26 s on 4 vCPUs (AMD EPYC).", "Our DFT code, r²SCAN relaxation (9 atoms, 768 k-points, 4 steps): 11 s on 16 vCPUs (AMD EPYC).", "Our DFT code, r²SCAN single point with band energies (9 atoms, 360 k-points, bands at 134 k-points): 14 s on 16 vCPUs (AMD EPYC).", "Our DFT code, r²SCAN single point with density of states (9 atoms, 175 k-points, 1,400-point k-mesh for the density of states): 21 s on 4 vCPUs (AMD EPYC).", "Our DFT code, r²SCAN+SOC single point with density of states (9 atoms, 175 k-points, 1,400-point k-mesh for the density of states): 25 s on 16 vCPUs (AMD EPYC).", "Together these used 50 vCPU-minutes."]}}